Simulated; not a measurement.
{"formula": "K2Al2O(PO4)2", "space_group": "P-1", "property": "Bader charges", "method": {"name": "r²SCAN, with Bader's analysis of the density", "program": "our DFT code", "known_error": "In our tests on over 100 crystals, our DFT code's and VASP's mean charges of an element differed by 0.01 e in the median, and by about 0.3 e at most, in perchlorates, where our DFT code's match a calculation with all the electrons."}, "notes": ["Sites are numbered by element in the order of the structure's list, and are given only where an element's atoms differ by 0.05 e or more.", "A Bader charge is not an oxidation state: in a salt it's usually smaller, and in an alloy it also counts how the atoms share the space.", "Our own script averages the atoms' charges, and gives any maximum of the density on a bond between two like atoms of a non-metal or metalloid to those atoms.", "The remaining notes are on the crystal's structure and ground state.", "The gap in r²SCAN is typically 20 to 30% too narrow, by our tests."], "values": {"mean_charges_e": {"K": 0.9, "Al": 2.58, "P": 3.89, "O": -1.64}, "charges_of_unlike_sites_e": {"O1": -1.69, "O2": -1.65, "O3": -1.65, "O4": -1.57, "O5": -1.65}, "mean_basin_volumes_Å3": {"K": 21.1, "Al": 3.5, "P": 2.8, "O": 18.1}}, "structure": {"cell": {"a": 4.827, "b": 7.175, "c": 7.315, "alpha": 99, "beta": 105.49, "gamma": 109.92}, "sites": [["K", "2i", 0.1816, 0.8234, 0.6424], ["Al", "2i", 0.1672, 0.2398, 0.9764], ["P", "2i", 0.3702, 0.6645, 0.2441], ["O", "1a", 0, 0, 0], ["O", "2i", 0.0603, 0.6967, 0.2158], ["O", "2i", 0.28, 0.4285, 0.1994], ["O", "2i", 0.401, 0.2188, 0.5533], ["O", "2i", 0.4924, 0.7405, 0.0807]], "relaxed_in": "r²SCAN", "starting_structure": "a calculated one from the Open Quantum Materials Database"}, "ground_state": {"method": "r²SCAN", "program": "our DFT code", "energy_above_hull_meV_per_atom": 18, "magnetic_order": "none"}, "run_times": {"this_property": ["Our DFT code, r²SCAN single point with Bader charges (15 atoms, 216 k-points): 13 s on 16 vCPUs (Intel Xeon)."]}}